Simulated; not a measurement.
{"formula": "ZnTiO3", "space_group": "R3c", "property": "point defect", "of": {"defect": "Zn on Ti's site"}, "method": {"name": "DD-RSH-CAM supercell at one k-point, with the atoms held where r²SCAN left them after a search in PBEsol, and corrected for its size", "program": "VASP 6.6.1, with our DFT code for the band gap and the permittivities, and pydefect 0.10.1 for the correction", "known_error": "This sort of defect wasn't checked systematically, but donors' levels deeper than 0.1 eV were 0.4 eV from measured ones on average, and anion vacancies' 0.2 eV."}, "notes": ["Charges from +4 to −2 were calculated, in a supercell of 80 atoms whose images lie 10.2 Å apart. There, at one mean-value k-point, away from Γ, VASP relaxed 22 defect structures with PBEsol, and then, with r²SCAN, the best at each charge that the defect held. A relaxation stops, often at its first step in the second functional, once it is predicted to gain under 4 meV more in the first or 8 meV in the second, and that gain is counted. One that runs out of steps may have up to 50 meV left. The size correction (after Kumagai and Oba) uses a static permittivity of 28 to 37 by axis.", "Only the nearest neighbours are listed, so longer bonds may be left out.", "The remaining notes are on the crystal's structure and ground state.", "A real form can lie above another if it is made at high pressure or temperature. DFT can also misrank two forms, as r²SCAN puts rutile above anatase, and hcp Co above bcc.", "In a wide-gap oxide of Ti, V, Nb, Ta, Mo or W, the gap in r²SCAN is typically 0 to 15% below the measured edge of absorption, by our tests."], "caution": "Some of these results are doubtful; see the notes after them.", "structure": {"cell": {"a": 5.083, "c": 13.752}, "sites": [["Zn", "6a", 0, 0, 0], ["Ti", "6a", 0, 0, 0.2204], ["O", "18b", 0.0429, 0.3434, 0.2829]], "relaxed_in": "r²SCAN", "starting_structure": "a calculated one from the Materials Project"}, "values": {"host_band_gap_eV": 5.68, "stable_charges": null, "transition_levels": [{"charges": "+1/-2", "above_valence_band_eV": null, "below_conduction_band_eV": null}]}, "ground_state": {"method": "r²SCAN", "program": "our DFT code", "energy_above_hull_meV_per_atom": 35, "magnetic_order": "none"}, "notes_on_the_results": {"notes": ["VASP then ran DD-RSH-CAM on five of the defect's structures and on the perfect cell, with the atoms held. Those are the states that were stable in r²SCAN or might become so, and the hybrid hasn't tested any other charge. The valence-band top is the perfect cell's highest level, moved by r²SCAN's step from its k-point to the true top, and the gap of 5.7 eV is DD-RSH-CAM's by our DFT code. DD-RSH-CAM's share of exact exchange falls from 100% at short range to 18% at long range, which is the inverse of the crystal's electronic permittivity, and is half way between at 0.3 Å. Where a band edge is made of d levels whose shell isn't full, DD-RSH-CAM's gap can be far too wide: by 1 to 3 eV in the monoxides from MnO to NiO (Liu et al., 2020, J. Phys.: Condens. Matter 32, 015502). In our tests it is 0.7 eV too wide in TiO₂, whose shell is empty, and in LiCoO₂, whose cobalt has no moment, it is 6.5 eV where HSE06 gives 4.2.", "The study in r²SCAN has these doubts. The closed shell at a charge of 0 came out unstable beside a stable open one, from whose structure it wasn't started. So a lower form or spin of it may have been missed, and its energy and levels aren't settled. Whether the perfect crystal traps a hole as deeply isn't known. The hybrid ran only on its structures, so a level beside a charge of 0 isn't settled here either.", "As the Fermi level rises through the gap, the defect's charge seems to go from +1 to −2. (+1/−2) isn't settled, and came out 1.38 eV above the valence-band top and 4.30 eV below the conduction-band bottom. It takes more than one electron at once (negative U), and there the charge 0 lies 0.18 eV higher and −1 lies 0.01 eV higher.", "Counting from the valence-band top, the study from r²SCAN's energies, in HSE06's gap of 4.6 eV, has (+1/−1) unsettled at 0.69 eV; (−1/−2) at 0.82 eV. That puts (−1/−2) 3.75 eV below HSE06's conduction-band bottom. That study's energy at a charge of −1 isn't plain r²SCAN's, whose self-interaction tends to spread a carrier. The trapped hole's energy is taken from its orbital, as calculated in the same structure without that carrier. Not all of that study's levels are settled.", "At a charge of −2, it has 6 O at 1.99 to 2.20 Å, where Ti had 6 O at 1.86 to 2.12 Å. At a charge of +1, with one unpaired electron and 81% of the atoms' spin on two O, it has 5 O at 1.91 to 2.07 Å, where Ti had 6 O at 1.86 to 2.12 Å (of which 1 O is now 2.39 Å away), and lies 0.5 Å off the site, and one O atom has moved 1.6 Å off its site.", "At a charge of −1, DD-RSH-CAM leaves a force of 1.2 eV/Å, net of any in the perfect cell, on an atom of a localised state that misses being stable by 0.01 eV, so that state might gain up to some tenths of an eV by relaxing. With self-interaction taken out, the study in r²SCAN traps a hole 0.82 eV from the valence-band top, at a charge of −1. Methods can differ by half an eV or more on such a carrier, even on one structure.", "The remaining notes are on the crystal's structure and ground state.", "Another structure of this formula, one from the Materials Project in space group R-3, lies 26 meV per atom below the crystal."]}, "run_times": {"this_property": ["Our DFT code, r²SCAN DFPT permittivity and Born charges with their ground state (10 atoms, 108 k-points, further k-points of its own for the field's response): 12 s on 4 vCPUs (Intel Xeon 6975P-C).", "Our DFT code, RPA@r²SCAN dielectric matrix at one q-point with its ground state (10 atoms, 9 k-points, 921 empty bands, 150 eV screening cutoff): 12 s on 16 vCPUs (AMD EPYC).", "Our DFT code, DD-RSH-CAM single point (10 atoms, 4×4×4 k-mesh): 11 s on 16 vCPUs (AMD EPYC).", "Our DFT code, DD-RSH-CAM's screened stand-in single point with band energies (10 atoms, 4×4×4 k-mesh, bands at 2 k-points): 13 s on 16 vCPUs (AMD EPYC).", "Our DFT code, r²SCAN single point (10 atoms, 108 k-points): 6 s on 4 vCPUs (Intel Xeon 6975P-C).", "Our DFT code, HSE06 single point with band energies (10 atoms, 4×4×4 k-mesh, bands at 2 k-points): 19 s on 16 vCPUs (AMD EPYC).", "Our DFT code, r²SCAN single point with band energies (10 atoms, 6×6×6 k-mesh, bands at 4 k-points): 11 s on 4 vCPUs (AMD EPYC).", "Our DFT code, r²SCAN DFPT Γ-point phonons, permittivity and Born charges with their ground state (10 atoms, 108 k-points, further k-points of its own for the field's response): 24 s on 4 vCPUs (AMD EPYC 9R45).", "pydefect, finite-size charge corrections, 33 runs: 2 to 5 s each on 4 vCPUs, summing to 78 s.", "Its runs, timed or not, include those on the perfect crystal, and the semilocal search for the defect's structures."]}}